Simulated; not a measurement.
{"formula": "Cs2PdC2", "space_group": "P-3m1", "property": "Seebeck coefficient against doping and temperature", "of": {"carriers": "electrons"}, "method": {"name": "Boltzmann equation at a constant relaxation time, on HSE06's bands with spin–orbit coupling, as our own script fitted them to its levels and r²SCAN's", "program": "The DFT code and BoltzTraP2 26.3.1", "known_error": "In our only tests with gaps over 1 eV in r²SCAN, on three oxides and TiCoSb, whose gaps reach 2.2 eV, it fell short of all 14 measured coefficients, typically by a third."}, "notes": ["BoltzTraP2 interpolated the bands from 388 k-points that symmetry leaves distinct, and misses further points near the edges by about 1 meV.", "Each mass is that of one parabolic band with as many electrons and the same conductivity or Seebeck coefficient.", "The values without an axis are for grains of all orientations side by side.", "While one sign of carrier conducts, the coefficient depends on how the relaxation time changes with energy, and not on its length. The second set of values has scattering in proportion to the density of states, which in doped crystals missed measurements by more, nearly always falling short, and sometimes had the wrong sign.", "The highest power factor is sought among the dopings of 10¹⁷ to 10²¹ per cm³ that give the coefficient the carriers' own sign, and leave the Fermi level within 0.5 eV of the gap.", "Doping only moves the Fermi level in the static crystal's bands, which is crude at 10²¹ per cm³. Phonon drag and polarons are left out, and whether the crystal can be so doped or so heated isn't calculated.", "The remaining notes are on the crystal's structure and ground state.", "In an intermetallic compound, boride, carbide or silicide of a transition metal, the gap in r²SCAN can be too wide as well as too narrow."], "structure": {"cell": {"a": 5.678, "c": 5.279}, "sites": [["Cs", "2d", "1/3", "2/3", 0.2758], ["Pd", "1a", 0, 0, 0], ["C", "2c", 0, 0, 0.3804]], "relaxed_in": "r²SCAN", "starting_structure": "a measured one from the Crystallography Open Database"}, "values": {"net_doping_per_cm3": [1e+18, 1e+19, 1e+20, 1e+21], "seebeck_coefficient_microvolt_per_K": {"300 K": [-556, -364, -196, -68], "600 K": [-677, -480, -287, -115], "900 K": [-730, -532, -335, -150]}, "seebeck_coefficient_with_scattering_by_density_of_states_microvolt_per_K": {"300 K": [-413, -224, -93, -38], "600 K": [-566, -370, -192, -74], "900 K": [-647, -449, -259, -102]}, "seebeck_coefficient_by_axis_microvolt_per_K": {"a": {"300 K": [-556, -363, -193, -58], "600 K": [-667, -469, -276, -103], "900 K": [-720, -522, -326, -143]}, "c": {"300 K": [-556, -364, -198, -72], "600 K": [-682, -485, -292, -120], "900 K": [-735, -536, -340, -153]}}, "conductivity_over_relaxation_time_1e18_per_ohm_m_s": {"300 K": [0.047, 0.46, 4.4, 37], "600 K": [0.04, 0.4, 3.9, 34], "900 K": [0.035, 0.35, 3.4, 30]}, "conductivity_over_relaxation_time_by_axis_1e18_per_ohm_m_s": {"a": {"300 K": [0.024, 0.24, 2.3, 18], "600 K": [0.02, 0.2, 1.9, 16], "900 K": [0.017, 0.17, 1.6, 14]}, "c": {"300 K": [0.092, 0.91, 8.7, 76], "600 K": [0.08, 0.8, 7.9, 71], "900 K": [0.071, 0.71, 7.1, 64]}}, "fermi_level_above_the_conduction_band_bottom_eV": {"300 K": [-0.08, -0.02, 0.05, 0.18], "600 K": [-0.25, -0.13, -0.01, 0.16], "900 K": [-0.45, -0.27, -0.08, 0.14]}, "conductivity_mass_in_electron_masses": {"300 K": [0.6, 0.61, 0.63, 0.76], "600 K": [0.7, 0.7, 0.72, 0.83], "900 K": [0.81, 0.81, 0.82, 0.92]}, "seebeck_mass_in_electron_masses": {"300 K": [1.6, 1.7, 2.0, 2.3], "600 K": [2.1, 2.1, 2.1, 2.1], "900 K": [2.1, 2.1, 2.1, 2.0]}, "highest_power_factor_over_relaxation_time_1e10_W_per_m_K2_s": {"300 K": 21, "600 K": 49, "900 K": 70}, "doping_at_that_power_factor_per_cm3": {"300 K": 4e+20, "600 K": 6e+20, "900 K": 8e+20}, "seebeck_coefficient_at_that_power_factor_microvolt_per_K": {"300 K": -117, "600 K": -155, "900 K": -170}, "gap_of_these_bands_eV": 2.49}, "ground_state": {"method": "r²SCAN", "program": "dft", "energy_above_hull_meV_per_atom": 0, "magnetic_order": "none"}, "notes_on_the_results": {"notes": ["The bands are r²SCAN's, corrected by a fit to HSE06's own levels at 60 k-points. Near the edges the fit misses a point that is left out of it by about 1 meV, on average.", "The bands have a gap of 2.49 eV, against a gap of 1.79 eV in r²SCAN with spin–orbit coupling.", "Within 0.3 eV of their bottom, the conduction bands have minima at A (one valley), at L (3 valleys, 0.04 eV higher) and at A (one valley, 0.06 eV higher). Valleys with a barrier of under 15 meV between them count as one."]}, "run_times": {"this_property": ["r²SCAN+SOC single point with band energies, 3 runs (5 atoms, 80 k-points): from 12 s (bands at 42 k-points) to 17 s (bands at 246 k-points) on 16 vCPUs (Intel Xeon), summing to 46 s.", "r²SCAN+SOC single point with band energies, 3 runs (5 atoms, 80 k-points): from 14 s (bands at 7 k-points) to 16 s (bands at 12 k-points) on 4 vCPUs (Intel Xeon), summing to 44 s.", "Gaussian-process model of a hybrid's correction to the bands, 3 runs: 2 s each on 4 vCPUs (AMD EPYC), summing to 6 s.", "HSE06+SOC single point with band energies, 2 runs (5 atoms, 48 k-points, light settings): 86 s (bands at 20 k-points) and 99 s (bands at 28 k-points) on 16 vCPUs (Intel Xeon).", "BoltzTraP2, band interpolation and Boltzmann transport (5 atoms, 5 bands, 388 irreducible k-points): 7 s on 4 vCPUs (AMD EPYC).", "BoltzTraP2, band interpolation and search for valleys (5 atoms, 5 bands, 388 irreducible k-points): 4 s on 4 vCPUs (AMD EPYC).", "Together these used 66 vCPU-minutes."]}}